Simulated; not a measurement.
{"formula": "Zr8ON2", "space_group": "C2/m", "property": "vacancy", "of": {"defect": "N vacancy", "charge": 0}, "method": {"name": "r²SCAN supercell, relaxed in a fixed cell", "program": "dft", "known_error": "In 25 pure metals the vacancy's energy was 0.3 eV from the measured one on average and up to 1.1 eV off; no alloy or metallic compound was checked, and of magnetic compounds only two oxides, whose O vacancies were 0.3 and 0.9 eV too high."}, "notes": ["It is in a supercell of 66 atoms that repeats every 9.8 Å.", "In the compound the chemical potential of N is at most its element's, and wherever it is lower, the vacancy costs less by as much."], "values": {"formation_energy_with_its_atom_put_in_its_element_eV": 4.5, "the_same_with_no_atom_moved_eV": 4.61, "element_as": "N₂ molecules", "change_of_net_moment_muB": 0.0}, "structure": {"cell": {"a": 10.286, "b": 7.688, "c": 4.88, "beta": 91.27}, "sites": [["Zr", "4i", 0.1741, 0, 0.7341], ["Zr", "4i", 0.3904, 0, 0.2469], ["Zr", "8j", 0.1058, 0.2143, 0.2387], ["O", "2a", 0, 0, 0], ["N", "4i", 0.3858, 0, 0.7399]], "relaxed_in": "r²SCAN", "starting_structure": "a calculated one from the Alexandria database"}, "ground_state": {"method": "r²SCAN", "program": "dft", "energy_above_hull_meV_per_atom": 10, "magnetic_order": "none"}, "notes_on_the_results": {"notes": ["Relaxing moves the nearest atoms: 6 Zr by between 0.01 Å inwards and 0.10 Å outwards.", "A learned potential (PET-OMat) gave DFT its first guess, and found no other low minimum by pushing the atoms around this vacancy."]}, "run_times": {"this_property": ["The learned potential PET-OMat, relaxations of a supercell with a vacancy (65 atoms, 1 defect position): 36 s on 16 vCPUs (AMD EPYC).", "r²SCAN relaxation in a fixed cell, 2 runs (16 k-points): 35 s (66 atoms, 4 steps) and 40 s (65 atoms, 5 steps) on 16 vCPUs (AMD EPYC).", "r²SCAN single point, 4 runs: from 7 s (11 atoms, 96 k-points) to 4.3 min (65 atoms, 16 k-points, spin-polarised) on 4 vCPUs, summing to 6.2 min.", "r²SCAN single point (65 atoms, 16 k-points, spin-polarised): 2.5 min on 16 vCPUs (AMD EPYC).", "r²SCAN single point (65 atoms, 128 k-points): 7 s on one H100 GPU.", "Together these used 95 vCPU-minutes and 7 s of an H100.", "Its runs, timed or not, include those on the perfect crystal, but not any shared ones behind its element's energy."]}}